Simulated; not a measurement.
{"formula": "Rb2Mn3O4", "space_group": "C2/c", "property": "surface energy and band edges", "of": {"face": "(0 1 0)", "termination": "2 Rb (out of Rb2Mn2O2), with 2 O at 1.37 Å, Mn2O2 (out of Rb2Mn2O2) at 1.71 Å and Mn at 2.38 Å beneath it as cut"}, "method": {"name": "r²SCAN+U (U = 1.7 eV on Mn) on a slab, with HSE06 for the band edges that are marked so", "program": "dft", "known_error": "Magnets with a gap are untested, and on ten faces of other crystals ionisation energies were on average 0.8 eV too low in r²SCAN and 0.4 eV off in HSE06, and up to 1.7 and 1.1 too low. No slab in those tests had a U."}, "notes": ["The slab was started in the crystal's magnetic order, and no other was tried at the face.", "The moments are sizes, for each element's outermost atoms, however deep those lie. Each is within a sphere whose radius is about 0.4 of its atom's shortest bond, so a change in that bond at the face changes the value by that alone.", "The cut isn't flat, but goes round some atoms.", "The cut breaks 18.0 Rb–O (2.87 to 3.18 Å) and 4.5 Mn–O (2.09 Å) bonds per nm², for the two new faces together.", "With a U, the d or f electrons at a face may have several states, and no other was sought.", "The slab is bare and stoichiometric. A learned potential (PET-OMat) chose its cut and starting positions, from which r²SCAN+U relaxed it, with its middle held. A reconstruction may have been missed.", "The remaining notes are on the crystal's structure and ground state.", "In our tests on oxides of divalent Mn or Ni, the gap in r²SCAN with a U was mostly too narrow, by up to 1.8 eV.", "r²SCAN+U can choose the wrong magnetic order, or give one to a crystal that really has none."], "caution": "Some of these results are doubtful; see the notes after them.", "values": {"surface_energy_J_per_m2": 0.53, "ionisation_energy_eV": 1.41, "electron_affinity_eV": -0.05, "ionisation_energy_hse06_eV": 1.86, "electron_affinity_hse06_eV": -0.37, "tensile_surface_stress_averaged_over_directions_N_per_m": 0.5, "outer_atoms_move_out_from_slab_middle_A": {"Rb": -0.05}, "moment_within_spheres_of_topmost_atoms_μB": {"Mn": 3.75}, "their_moment_within_spheres_in_the_crystal_μB": {"Mn": 3.95}}, "structure": {"cell": {"a": 15.507, "b": 6.693, "c": 5.851, "beta": 101.83}, "sites": [["Rb", "8f", 0.1156, 0.1251, 0.4953], ["Mn", "4e", 0, 0.5195, 0.25], ["Mn", "8f", 0.1936, 0.3856, 0.0825], ["O", "8f", 0.0614, 0.3297, 0.0419], ["O", "8f", 0.2412, 0.3746, 0.7815]], "relaxed_in": "r²SCAN+U (U = 1.7 eV on Mn)", "starting_structure": "a calculated one from the Materials Project", "slab": {"atoms": 108, "thickness_A": 20.1, "surface_cell": {"a": 5.85, "b": 15.41, "gamma": 80.0}}}, "ground_state": {"method": "r²SCAN+U", "program": "dft", "energy_above_hull_meV_per_atom": 0, "magnetic_order": "antiferromagnetic"}, "notes_on_the_results": {"notes": ["The ionisation energy lies outside the usual range, so it may be wrong.", "The slab's lowest empty level lies 0.7 eV below the crystal's conduction band. It isn't counted as a state of the face, since it is bound by under 0.7 eV, if at all, and so probably spreads into the vacuum.", "The remaining notes are on the crystal's structure and ground state.", "A non-collinear magnetic order, of which none was calculated, is likely to be lower."]}, "run_times": {"this_property": ["The learned potential PET-OMat, first guess at the structure, which DFT may not use (18 atoms): 10 s on 4 vCPUs (AMD EPYC).", "The learned potential PET-OMat, screening and relaxations of candidate slabs, 4 runs: from 86 s (at most 96 atoms, 1 face) to 4.8 min (at most 96 atoms, 13 faces) on 16 vCPUs, summing to 12 min.", "r²SCAN+U relaxation in a fixed cell, 6 runs (spin-polarised, cell with vacuum): from 53 s (54 atoms, 6 k-points, 7 steps) to 4.7 min (108 atoms, 8 k-points, 5 steps) on 16 vCPUs, summing to 13 min.", "r²SCAN+U single point, 10 runs (spin-polarised): from 17 s (36 atoms, 6 k-points, cell with vacuum) to 5.7 min (108 atoms, 10 k-points, cell with vacuum) on 16 vCPUs, summing to 14 min.", "r²SCAN+U single point, 2 runs (18 atoms, spin-polarised): 46 s (45 k-points) and 66 s (48 k-points) on 4 vCPUs (Intel Xeon).", "r²SCAN+U single point with band energies, 3 runs (spin-polarised, cell with vacuum): from 3.8 min (54 atoms, 12 k-points, bands at 29 k-points) to 10 min (108 atoms, 10 k-points, bands at 22 k-points) on 16 vCPUs (Intel Xeon), summing to 19 min.", "r²SCAN+U single point with band energies (18 atoms, 30 k-points, bands at 1 k-point, spin-polarised): 52 s on 4 vCPUs (Intel Xeon).", "HSE06 single point with band energies (18 atoms, 30 k-points, bands at 1 k-point, spin-polarised): 32 s on 16 vCPUs (AMD EPYC).", "HSE06 single point, 3 runs (spin-polarised, cell with vacuum): from 2.3 min (54 atoms, 4 k-points) to 23 min (72 atoms, 6 k-points) on 16 vCPUs (Intel Xeon), summing to 29 min.", "Together these used 24 vCPU-hours.", "These runs were for 3 cuts of its faces together."]}}